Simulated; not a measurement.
{"formula": "Mg3WO6", "space_group": "R-3", "property": "point defect", "of": {"defect": "Nb on W's site", "site": ["W", "3a", 0, 0, 0]}, "method": {"name": "r²SCAN supercell at one k-point, searched from several starting structures in PBEsol, relaxed in VASP, given its energies by single points in our DFT code, corrected for its size, and set against HSE06's band edges", "program": "VASP 6.6.1 for the supercells' structures, with our DFT code for their energies, our DFT code for the band edges and the permittivity, and pydefect 0.10.1 for the correction", "known_error": "Twenty-four acceptors' levels were 0.26 eV from measured ones on average, and mostly too deep, and localised holes were up to 0.8 eV too deep; formation energies were 0.5 eV off for Schottky and Frenkel pairs, nearly all in halides, and a like calculation of neutral oxygen vacancies was 0.8 eV off. All those tests but the oxygen vacancies' had VASP's energies for the supercells, and not our DFT code's. The cells weren't relaxed again in our DFT code, which would usually change the energies only slightly. A capture's relaxation and emission peak are more sensitive to that."}, "notes": ["Where Nb has a partly filled d or f shell, its levels are less sure, since r²SCAN misplaces such a shell.", "This Nb has no valence electron left to give once the defect's charge is −1, so at +1 the further holes are on the host's atoms. Only the nearest neighbours are listed, so longer bonds may be left out. In such a compound of W, HSE06's gap may be too wide as well as too narrow, and the levels' depths err with it. The edges' error also passes into the formation energies of charged states, and of those with a shallow or localised carrier.", "The remaining notes are on the crystal's structure and ground state.", "In a wide-gap oxide of Ti, V, Nb, Ta, Mo or W, the gap in r²SCAN is typically 0 to 15% below the measured edge of absorption, by our tests.", "With spin–orbit coupling a gap in r²SCAN is usually too narrow, so it needn't be nearer the real one than the gap without."], "caution": "Some of these results are doubtful; see the notes after them.", "values": {"host_band_gap_eV": 4.81, "stable_charges": null, "transition_levels": [{"charges": "+1/0", "above_valence_band_eV": null, "below_conduction_band_eV": null}, {"charges": "0/-1", "above_valence_band_eV": null, "below_conduction_band_eV": null}], "formation_energy_with_fermi_level_at_valence_band_top_eV": {"+1": null, "0": 1.78, "-1": 3.06}, "formation_energy_with_fermi_level_in_mid_gap_eV": 0.66, "growth_for_these_energies": {"favours_the_defect": "most", "chemical_potentials_from_elements_at_0_K_eV": {"Nb": -7.87, "W": -6.68}, "in_equilibrium_with": ["the phases into which the crystal would decompose, in its place", "O₂ gas at 1000 K and 1 bar", "solid MgO from the Materials Project", "solid MgWO₄ from the Materials Project", "solid Mg₄Nb₂O₉ from the Materials Project"]}, "unpaired_electrons": {"+1": null, "0": 1, "-1": 0}, "capture_of_a_carrier": {"charge_before": 0, "captures": "electron", "zero_phonon_line_eV": 3.52, "relaxation_energy_eV": 1.35, "mean_phonon_energy_meV": 55, "huang_rhys_factor": 24.7, "classical_barrier_to_nonradiative_capture_eV": 0.87, "emission_peak_if_radiative_eV": 2.17, "emission_width_at_300_K_eV": 0.72}}, "structure": {"cell": {"a": 8.619, "c": 10.155}, "sites": [["Mg", "18f", 0.0423, 0.2698, 0.2075], ["W", "3a", 0, 0, 0], ["W", "3b", 0, 0, 0.5], ["O", "18f", 0.0211, 0.1862, 0.8859], ["O", "18f", 0.0248, 0.1979, 0.3974]], "relaxed_in": "r²SCAN", "starting_structure": "a calculated one from the Alexandria database"}, "ground_state": {"method": "r²SCAN", "program": "our DFT code", "energy_above_hull_meV_per_atom": 33, "magnetic_order": "none"}, "notes_on_the_results": {"notes": ["Charges from +1 to −1 were calculated, in a supercell of 80 atoms whose images lie 10.2 Å apart. There, at one mean-value k-point, away from Γ, VASP relaxed ten defect structures with PBEsol, and then, with r²SCAN, the best at each charge that the defect held. A relaxation stops, often at its first step in the second functional, once it is predicted to gain under 4 meV more in the first or 8 meV in the second, and that gain is counted. One that runs out of steps may have up to 50 meV left. The size correction (after Kumagai and Oba) uses a static permittivity of 15 to 22 by axis. Of two sites it is on the one that is lowest at a charge of −1, by 0.09 eV in PBEsol. Its other charges were started only there, and on another site its levels may differ.", "Aligned by the mean electrostatic potential, HSE06's valence-band top lies 0.76 eV below r²SCAN's, and its conduction-band bottom 0.40 eV above r²SCAN's, whose gap is 3.65 eV with the supercell's settings. These values leave out spin–orbit coupling, which narrows the ground state's gap by 0.10 eV. Unless it is said below, a deep level stays put while those edges move, so its depth changes by that edge's shift.", "The formation energies and levels are from single points in our DFT code with r²SCAN, at the same k-point, on the structures that VASP relaxed: the perfect cell's and the defect's at charges of +1, 0 and −1, and also as the trapped hole distorts it. The elements' energies are our DFT code's too, as the chemical potentials are. The structures, the spins, the orbitals that decide which states count and the relaxation that follows a capture are VASP's. So are r²SCAN's own gap and band edges above, and the energy by which the perfect crystal traps a carrier, which therefore compares only roughly with the energies here.", "The level (+1/0) isn't settled, since if the localised hole comes out too deep, it comes out too near the valence band. At the level (0/−1) the hole is localised on a single O (one with 3 Mg and 1 Nb neighbours). Its energy is taken from the orbital that it empties, in the distorted cell with that orbital filled, since r²SCAN would spread it out, and moves with the valence-band top from r²SCAN to HSE06.", "At a charge of −1, it has 6 O at 1.99 Å, where W had 6 O at 1.91 Å. At a charge of +1, it has 6 O at 1.87 to 2.15 Å, where W had 6 O at 1.91 Å, and lies 0.3 Å off the site, and 2 O atoms have moved 0.6 to 0.7 Å off their sites, and two O have formed a bond of 1.55 Å. At a charge of 0 the defect has the localised hole. 74% of its orbital is on one O, with 8% on another O nearby. The first O's 3 bonds to Mg, of 1.97 to 2.13 Å, lengthen by between 0.01 and 0.28 Å, and its bond to Nb, of 1.99 Å, lengthens by 0.19 Å. The O moves 0.18 Å relative to those neighbours.", "These energies put the crystal 33 meV per atom above its competing phases of other formulas, so it is taken as level with them, which narrows the chemical potentials' range or fixes them.", "At a charge of 0 the defect can capture an electron from the conduction-band bottom, which frees 3.52 eV. The atoms then move, by 2.6 amu^½ Å in mass-weighted distance, and give 1.35 eV to phonons, so the emission peaks at 2.17 eV. Of that relaxation, 0.41 eV is the correction for the cell's size, mostly for the ions' polarisation beyond it. The motion and its forces are only those within the cell. By the forces that set off that motion, the phonons' mean energy is 55 meV, and so the Huang–Rhys factor is 25. That makes the band 0.64 eV wide at half its height in the cold, and 0.72 eV at 300 K. The two states' parabolas cross 0.87 eV up, which is the classical barrier to capture without light. Any error in HSE06's gap passes into these energies. Stiff modes rule the phonons' mean energy, so the Huang–Rhys factor is a lower bound. This isn't the light of a transition within Nb's own d or f shells, which wasn't calculated. The electron is taken from its band's edge, though by this method it first traps itself in this crystal, by 0.83 eV, which would lower the zero-phonon line by as much. In our tests in GaN, this method's emission peaks were 0.15 to 0.9 eV too low.", "By this method a hole also traps itself in the perfect crystal, by 1.02 eV, so no more than the rest of its depth binds it to the defect.", "O₂ is taken as no richer than at 1000 K and 1 bar, and all else is at 0 K. With the Fermi level less than 1.74 eV below the conduction-band bottom its energy is below zero, so it would form until it had pushed the Fermi level back.", "With two or more holes, this defect may have a lower structure than the search found, since two O atoms can then bond, and not every pair was tried. So the values that this is likeliest to change aren't given, and the others are for the structures that were found."]}, "run_times": {"this_property": ["Our DFT code, r²SCAN single point (20 atoms, 54 k-points): 12 s on 4 vCPUs (AMD EPYC).", "Our DFT code, HSE06 single point with band energies (20 atoms, 3×3×3 k-mesh, bands at 5 k-points): 60 s on 16 vCPUs (AMD EPYC).", "Our DFT code, r²SCAN single point with band energies (20 atoms, 108 k-points, bands at 4 k-points): 12 s on 4 vCPUs (AMD EPYC).", "Our DFT code, r²SCAN DFPT Γ-point phonons, permittivity and Born charges with their ground state (20 atoms, 54 k-points, further k-points of its own for the field's response): 34 s on 16 vCPUs (AMD EPYC).", "pydefect, finite-size charge corrections, 16 runs: 2 to 3 s each on 4 vCPUs (Intel Xeon), summing to 38 s.", "Our DFT code, r²SCAN single point, 5 runs (80 atoms, 1 k-point): from 37 s to 85 s (spin-polarised) on 4 vCPUs (Intel Xeon), summing to 4.2 min.", "Our DFT code, r²SCAN single point with band energies (20 atoms, 108 k-points, bands at 14 k-points): 25 s on 4 vCPUs (Intel Xeon).", "Its runs, timed or not, include those on the perfect crystal, and any on an element, but not those behind its hull of competing phases."]}}